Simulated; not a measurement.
{"formula": "YAu3F12", "space_group": "R-3c", "property": "refractive index and optical absorption", "method": {"name": "r²SCAN by independent particles, moved to HSE06's gap, without excitons, local fields, phonons or spin–orbit coupling", "program": "dft", "known_error": "In our tests on 54 crystals with direct gaps over 1.2 eV, it missed the refractive index measured below the gap by 3% on average, while Abbe numbers were about a quarter too high, and absorption near the edge was often only half the measured."}, "notes": ["If p, d or f levels of Au form a band edge, spin–orbit coupling mixes them, which can brighten a weak or forbidden transition, though not one that parity forbids.", "If this gap lies between the filled and the empty d levels of Au, excitations within that shell can absorb light far below it.", "The onsets share the error of HSE06's gap. In our one test on a compound with trivalent Cu, Ag or Au, the mixed-valent AgO, HSE06's gap was a few tenths of an eV narrower than the measured one, though it often overstates other metals' gaps between d levels.", "The remaining notes are on the crystal's structure and ground state.", "In our tests on compounds of Rh, Ir, Pd, Pt or Au with oxygen or a halogen, the gap in r²SCAN was typically 30 to 50% narrower than HSE06's, which may itself be too wide.", "With spin–orbit coupling a gap in r²SCAN is usually too narrow, so it needn't be nearer the real one than the gap without."], "caution": "Some of these results are doubtful; see the notes after them.", "values": {"refractive_index_at_long_wavelengths": 1.66, "electronic_permittivity": 2.75, "refractive_index_at_589_nm": 1.68, "refractive_index_at_589_nm_by_polarisation": {"across c": 1.73, "along c": 1.57}, "birefringence_at_long_wavelengths": 0.146, "birefringence_at_589_nm": 0.159, "abbe_number": 39, "onset_of_direct_absorption_at_1_per_μm_eV": 4.53, "onset_above_band_gap_eV": 0.22, "onset_of_direct_absorption_at_10_per_μm_eV": 5.89, "direct_absorption_at_589_nm_per_μm": 0, "efficiency_of_an_ideal_solar_cell_0.5_μm_thick_by_direct_absorption_percent": 0.0}, "structure": {"cell": {"a": 10.261, "c": 16.02}, "sites": [["Y", "6a", 0, 0, 0.25], ["Au", "18e", 0.4143, 0, 0.25], ["F", "18e", 0.2239, 0, 0.25], ["F", "18e", 0.5998, 0, 0.25], ["F", "36f", 0.0138, 0.1593, 0.8563]], "relaxed_in": "r²SCAN", "starting_structure": "a guess, made by putting other elements into another crystal's structure, and relaxing or resizing it with learned potentials"}, "ground_state": {"method": "r²SCAN", "program": "dft", "energy_above_hull_meV_per_atom": 3, "magnetic_order": "none"}, "notes_on_the_results": {"notes": ["Every transition is moved up by 1.69 eV, which makes the least direct gap 4.30 eV, as in HSE06. That is also its band gap.", "The transition across r²SCAN's least direct gap, at Γ, is forbidden or nearly so: its Kane energy 2|p|²/m is under 0.01 eV. The first transition at that point whose mean Kane energy is 1 eV or more lies 2.48 eV higher.", "The polarisations' onsets lie close together: their spread, from where one reaches 1 per μm to where all do, is 0.01 eV.", "Up to 11 eV, the mean ε₂, smoothed by 0.1 eV, has peaks of 0.49 at 4.8 eV, 0.77 at 6.2 eV, 2.0 at 6.9 eV and 5.3 at 8.1 eV.", "Spin–orbit coupling, which is left out, narrows the least direct gap by 0.10 eV, and may move the onsets by as much.", "In hindsight, the test on AgO probably shows no error of HSE06's.", "The remaining notes are on the crystal's structure and ground state.", "The ground state's band edges weren't searched for again with spin–orbit coupling, so its gap with that may be too wide."]}, "run_times": {"this_property": ["HSE06 single point with band energies (32 atoms, 3×3×3 k-mesh, bands at 5 k-points): 46 s on 16 vCPUs (AMD EPYC).", "r²SCAN single point with independent-particle optics (32 atoms, 50 k-points, 263 bands, k·p interpolation between the k-points): 1.7 min on 4 vCPUs (AMD EPYC).", "r²SCAN single point with independent-particle optics (32 atoms, 50 k-points, 1 k-point for the optics, 62 empty bands): 38 s on 4 vCPUs (AMD EPYC).", "Together these used 22 vCPU-minutes."]}}